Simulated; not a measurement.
{"formula": "La3Ru2Cu4", "space_group": "C2/m", "property": "relaxed structure and formation energy", "method": {"name": "r²SCAN", "program": "dft", "known_error": "On alloys and other crystals with few anions or none in our tests, it missed measured formation enthalpies by 0.05 eV per atom and volumes by 1.5% on average. Its competing phases and elements may have used any of our builds. Put on one zero, their energies agreed within 0.13 meV per atom in nine of ten, but about one magnetic run in fifty ended in another state."}, "notes": ["A learned potential took the relaxation's first steps, and DFT finished it. No distortion of lower symmetry was looked for, except any that an order of spins or orbitals brings, so the crystal may be unstable against one.", "The hull is built from a list of measured and predicted phases of these elements, in the same method. Most of those were relaxed by a learned potential and then loosely by DFT, which in a few left the potential's cell as it was.", "In our tests the cohesive energies of 22 transition metals missed by 0.4 eV per atom on average, and a compound carries its elements' errors in proportion.", "The states at the Fermi level are averaged over about 0.1 eV.", "A label such as La1 counts that element's sites, in the structure's order.", "The formation energy is relative to double hcp La, hcp Ru and fcc Cu.", "Our list of phases has no other structure of this formula, so none was compared."], "values": {"formation_energy_eV_per_atom": -0.12, "energy_above_hull_meV_per_atom": 72, "cohesive_energy_eV_per_atom": 4.56, "band_gap_eV": 0.0, "states_at_fermi_level_per_eV_per_atom": 0.56, "unenhanced_sommerfeld_coefficient_mJ_per_K2_per_mol_of_atoms": 1.33, "density_g_per_cm3": 7.76, "volume_Å3_per_atom": 20.76, "magnetic_order": "none", "dimensions_of_bonding": 3, "is_polar": false, "nearest_neighbours_Å": {"Cu–Cu": 2.41, "Ru–Cu": 2.45, "La–Ru": 3.06, "La–Cu": 3.09}, "neighbours": {"La1": "8 Cu (2 at 3.09, 2 at 3.17 and 4 at 3.19 Å), 4 Ru at 3.12 Å and 2 La at 4.01 Å", "La2": "4 Ru (1 at 3.06, 2 at 3.12 and 1 at 3.33 Å), 8 Cu at 3.15 to 3.24 Å and 4 La (2 at 3.96, 1 at 4.01 and 1 at 4.07 Å)", "Ru": "3 Cu (1 at 2.45 and 2 at 2.46 Å) and 6 La (1 at 3.06, 4 at 3.12 and 1 at 3.33 Å)", "Cu1": "1 Cu at 2.41 Å, 2 Ru at 2.46 Å and 6 La at 3.09 to 3.18 Å", "Cu2": "2 Cu at 2.41 Å, 1 Ru at 2.45 Å and 6 La at 3.17 to 3.24 Å"}, "lowest_mixture_of_other_formulas": [{"formula": "LaCu5", "space_group": "P6/mmm", "share_of_atoms": 0.533, "formation_energy_eV_per_atom": -0.137, "structure_is_from": "the Materials Project"}, {"formula": "LaRu", "space_group": "P6_3/mmc", "share_of_atoms": 0.4, "formation_energy_eV_per_atom": -0.244, "structure_is_from": "OQMD"}, {"formula": "La2Ru", "space_group": "Pnma", "share_of_atoms": 0.067, "formation_energy_eV_per_atom": -0.319, "structure_is_from": "OQMD"}], "energy_above_that_mixture_meV_per_atom": 72}, "structure": {"cell": {"a": 10.988, "b": 4.222, "c": 8.301, "beta": 103.99}, "sites": [["La", "2a", 0, 0, 0], ["La", "4i", 0.3249, 0, 0.3468], ["Ru", "4i", 0.3906, 0, 0.7265], ["Cu", "4i", 0.0461, 0, 0.3824], ["Cu", "4i", 0.2762, 0, 0.9463]], "relaxed_in": "r²SCAN", "before_relaxation": {"source": "a calculated one from the Alexandria database", "space_group": "C2/m", "cell": {"a": 11.001, "b": 4.252, "c": 8.402, "beta": 105.41}, "sites": [["La", "2a", 0, 0, 0], ["La", "4i", 0.3236, 0, 0.3468], ["Ru", "4i", 0.3913, 0, 0.7279], ["Cu", "4i", 0.0444, 0, 0.3822], ["Cu", "4i", 0.2765, 0, 0.9466]]}}, "notes_on_the_results": {"notes": ["No lower state came from starting with parallel or opposed spins."]}, "run_times": {"relaxation_and_ground_state": ["The learned potential PET-MAD, first guess at the structure, which DFT may not use (9 atoms): 14 s on 4 vCPUs (AMD EPYC).", "r²SCAN single point, 3 runs (9 atoms): from 15 s (200 k-points, light settings) to 18 s (60 k-points, spin-polarised) on 4 vCPUs (AMD EPYC), summing to 50 s.", "r²SCAN single point, 9 runs: from 10 s (9 atoms, 200 k-points, spin-polarised, light settings) to 47 s (18 atoms, 120 k-points, spin-polarised, light settings) on 16 vCPUs (AMD EPYC), summing to 3.2 min.", "r²SCAN relaxation (9 atoms, 225 k-points, 5 steps): 17 s on 16 vCPUs (AMD EPYC).", "r²SCAN single point with band energies (9 atoms, 240 k-points, bands at 353 k-points): 24 s on 16 vCPUs (AMD EPYC).", "Together these used 67 vCPU-minutes."]}}